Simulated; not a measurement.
{"formula": "Mg2TiSnO6", "space_group": "R3", "property": "Pockels effect", "method": {"name": "r²SCAN perturbation theory for χ⁽²⁾, the Raman tensors, the Born charges and the vibrations at Γ, in a clamped cell at 0 K and at low optical frequency", "program": "The DFT code, with our own scripts for combining those by Veithen, Gonze and Ghosez's formula", "known_error": "In our tests on ten bulk crystals with gaps over 1.5 eV in r²SCAN, a main entry was typically 16% from the measured one and 0.6 to 1.3 times it, but three or four times off against films of AlN and GaN, and other entries were rougher."}, "notes": ["r is in Voigt's notation, with x along a and z along c. Symmetry gives the entries that aren't listed, and all change sign in the inverted crystal.", "Each largest value is over all polarisations of the light and directions of the field. The field's sense, which isn't given, is the one that makes r positive, and its parts' signs follow that.", "A field E changes the refractive index n by −n³rE/2.", "Where a cation has a lone pair, as Pb, Bi and Sn can, r²SCAN can greatly overstate the polar distortion, as it did in PbTiO₃ and Sn₂P₂S₆.", "The values leave out spin–orbit coupling.", "The remaining notes are on the crystal's structure and ground state.", "In a wide-gap oxide of Ti, V, Nb, Ta, Mo or W, the gap in r²SCAN is typically 0 to 15% below the measured edge of absorption, by our tests."], "structure": {"cell": {"a": 5.155, "c": 13.848}, "sites": [["Mg", "3a", 0, 0, 0], ["Mg", "3a", 0, 0, 0.4967], ["Ti", "3a", 0, 0, 0.209], ["Sn", "3a", 0, 0, 0.7086], ["O", "9b", 0.0378, 0.3447, 0.2716], ["O", "9b", 0.042, 0.6754, 0.7741]], "relaxed_in": "r²SCAN", "starting_structure": "a calculated one from the Alexandria database"}, "values": {"largest_r_pm_per_V": 9.28, "largest_n3r_pm_per_V": 80.8, "largest_n3r_over_the_permittivity_along_the_field_pm_per_V": 4.36, "of_the_largest_r": {"light_polarised": "along c", "field": "along c", "electrons_part_pm_per_V": 1.87, "ions_part_pm_per_V": 7.41, "clamped_permittivity_along_the_field": 18.5, "vibrations_that_give_most": [{"frequency_cm-1": 265, "part_pm_per_V": 4.74, "kinetic_energy": "33% on Mg, 29% on O and 29% on Ti"}, {"frequency_cm-1": 571, "part_pm_per_V": 1.52, "kinetic_energy": "95% on O"}]}, "r_pm_per_V": {"r33": 9.28, "r51": 1.94, "r11": -1.12, "r22": -1.06, "r13": 0.92, "r41": -0.36}, "electrons_parts_pm_per_V": {"r33": 1.87, "r51": 0.2, "r11": -0.39, "r22": -0.41, "r13": 0.19, "r41": 0.0}, "ions_parts_pm_per_V": {"r33": 7.41, "r51": 1.74, "r11": -0.74, "r22": -0.65, "r13": 0.72, "r41": -0.36}, "refractive_indices_for_light_polarised": {"across c": 2.078, "along c": 2.057}}, "ground_state": {"method": "r²SCAN", "program": "dft", "energy_above_hull_meV_per_atom": 30, "magnetic_order": "none"}, "notes_on_the_results": {"notes": ["The electrons' response keeps r²SCAN's own gap, which is about 3.9 eV on its k-mesh, though a mesh can miss the band edges. The cell is clamped, as above its acoustic resonances, so the part that a piezoelectric strain adds is left out.", "The product n³r is largest for about the same light and field as r.", "The ratio of n³r to the clamped permittivity along the field is largest for about the same light and field as r."]}, "run_times": {"this_property": ["r²SCAN DFPT Raman tensors and χ⁽²⁾ with their ground state (10 atoms, 3×3×3 k-mesh, 5×5×5 k-mesh for the density and further k-points of its own for the field's response): 33 s on 16 vCPUs (AMD EPYC).", "r²SCAN DFPT Γ-point phonons, permittivity and Born charges with their ground state (10 atoms, 98 k-points, further k-points of its own for the field's response): 14 s on 16 vCPUs (AMD EPYC).", "Together these used 13 vCPU-minutes."]}}